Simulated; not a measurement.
{"subject": "Diffusion of F along the coincidence interface of Ir(111) with Al-terminated α-Al2O3(0001)", "series": ["Solutes and the host's own atoms diffusing along the coincidence interface of Ir(111) with Al-terminated α-Al2O3(0001), in which the moving element changes", "Diffusion of F along interfaces of Ir (fcc), in which the liner or cap changes"], "method": "Plane-wave PAW r²SCAN, at a cutoff of 570 eV, with no spin–orbit coupling, zero-point energy, tunnelling or entropy. The periodic cell has 152 sites and one defect, 9.4 Å from its images. Its size is fixed, as are the atoms at its second interface, 13.1 Å away through the Ir and 9.5 Å on the other side. The perfect crystal's cell has 108 sites, and meshes that are about as dense. A learned potential proposed the defect's forms and the hops between them, some of several atoms at once, from 4.5 Å into the Ir, where heights are negative, to 1.0 Å beyond the interface. The guest wasn't tried on the sites of the Al2O3 or inside that, where it may lie lower. An optimiser of ours then relaxed on r²SCAN's forces the forms that might be lowest, and the forms and saddles of the lowest routes, aiming at 0.03 eV/Å, on 6 k-points and with a Gaussian smearing of 0.25 eV. Those runs had no spin. It passed by those of the host's hops that the potential, corrected by the case's DFT results, put about 0.3 eV or more under their route's top. Hops in which atoms pass from site to site in a ring round the cell were left out. Each relaxed hop was traced from end to end, in steps that move no atom by more than about 1 Å, so a short one may have no points but its ends and its top. No frequencies were calculated. Each energy is a single point on 36 k-points, with a search for lower electronic states, extrapolated from a smearing of 0.15 eV. There the program solves a few k-points and interpolates to the rest, and the search's trials take a coarser mesh. The other methods are such single points on r²SCAN's deciding structures, on 36 k-points, scaled to their own volume of Ir: PBEsol (510 eV, lengths × 0.9959) and RPBE (510 eV, lengths × 1.011). Lengths, charges and moments are r²SCAN's. A route is a chain of hops that carries F on without end, at least partly along the named direction, and its migration barrier is its highest point over that defect's lowest form. A guest and its vacancy or extra atom travel together, within about half the cell's width, so routes on which they part are left out. Each activation energy counts from the lowest state in its own cell, so where the interface binds the mover it can have a higher one than the crystal and still carry more. An activation energy adds the cost of forming that defect from the lowest state of F in the same cell, with the host's atoms taken from or given to the perfect crystal.", "known_errors": "In random cases without a gap, a second search, twice as hard and on another potential, changed the easiest direction's value by 0.03 eV on average (2% of the mean value), and by over 0.1 eV in 4 of 32, and the other direction's by 0.02 eV on average (1% of the mean value), and by over 0.1 eV in 3 of 32. In tests, mostly of metals' grain boundaries, a new search in a cell of about twice the area changed the easiest direction's value by 0.15 eV on average (8% of the mean value), and by over 0.1 eV in 7 of 12, and the other direction's by 0.13 eV on average (6% of the mean value), and by over 0.1 eV in 3 of 11. One ordered boundary or interface at 0 K isn't a real one, which is more disordered and has many routes.", "lab_check": "This sort missed its lab check, of activation energies along wires' interfaces. Differences between liners or caps were off by 0.39 eV, or 128% of their measured size. Real liners and caps are often amorphous, and ours are crystals.", "clean_interface": {"method": "r²SCAN", "surface_cells_of_wire_and_partner": [3, 1], "angle_between_their_shortest_lattice_vectors_deg": 30.0, "wire_strain_percent": 0, "partner_principal_strains_percent": [-1.1, -1.1], "wire_thickness_A": 13.1, "partner_thickness_A": 9.6, "wire_atoms_in_a_full_layer": 12, "wire_atoms_added_at_the_interface": 0, "wires_outer_layers": [{"atoms": 12, "spacing_from_the_partners_first_layer_A": 2.04}], "pairs_across_the_interface": {"Ir-Al": {"shortest_A": 2.61, "within_3.14_A": {"pairs_per_nm2": 15.6, "mean_A": 2.61}}, "Ir-O": {"shortest_A": 2.55}}, "work_of_separation_J_m2": 1.23, "work_of_parting_one_layer_within_the_wire_J_m2": 4.98, "found_by": "learned potentials' searches over translations and the number of the wire's atoms, with the lowest forms relaxed in r²SCAN. The orientation and termination were chosen, and the interface was kept sharp.", "works_between_the_materials": "They're of this form in a slab with the oxide's far face bare, since a second interface raises them."}, "in_the_perfect_crystal": [{"defect": "F on a site", "searched": {"PET-MAD": {"starts": 5, "forms": 2}, "r²SCAN": {"forms": 1}}, "forms": [{"form": "A", "F": {"neighbours_A": {"Ir": [2.34, 2.34, 2.34]}, "next_atom_beyond_those_A": 2.79, "Voronoi_volume_A3": 14.2, "from_the_nearest_Ir_site_A": 0.56, "Bader_charge_e": -0.66}, "over_the_lowest_form_eV": {"r²SCAN": 0.0}}], "lowest_form_over_the_lowest_state_of_F_here_eV": {"r²SCAN": 0.0, "PBEsol": 0.0, "RPBE": 0.0}}, {"defect": "F in place of Ir, with one Ir vacancy", "searched": {"PET-MAD": {"starts": 24, "forms": 6, "paths": 113}, "r²SCAN": {"forms": 1, "paths": 1, "further_tops_looked_at": 3}}, "forms": [{"form": "A", "F": {"neighbours_A": {"Ir": [2.09, 2.09]}, "next_atom_beyond_those_A": 2.74, "Voronoi_volume_A3": 17.2, "from_the_nearest_Ir_site_A": 1.43, "Bader_charge_e": -0.64}, "emptiest_Ir_site_before_it_was_emptied": {"neighbours_A": {"Ir": [2.72, 2.72, 2.72, 2.72, 2.72, 2.72, 2.72, 2.72, 2.72, 2.72, 2.72, 2.72]}, "next_atom_beyond_those_A": 3.84, "Voronoi_volume_A3": 14.2}, "nearest_atom_to_that_site_now_A": 1.43, "F_to_that_A": 1.43, "over_the_lowest_form_eV": {"r²SCAN": 0.0}}], "lowest_form_over_the_lowest_state_of_F_here_eV": {"r²SCAN": 0.3, "PBEsol": 0.64, "RPBE": 0.31}, "main_hops": [{"hop": 1, "between_forms": ["A", "A"], "atoms_that_move_A": [["Ir", 2.79], ["F", 1.5]], "F_at_the_top": {"neighbours_A": {"Ir": [2.04]}, "next_atom_beyond_those_A": 2.57, "Voronoi_volume_A3": 13.5, "Bader_charge_e": -0.67}, "top_over_its_two_ends_eV": {"r²SCAN": [2.64, 2.64]}, "top_over_the_lowest_form_eV": {"r²SCAN": 2.64}}], "lowest_route_in_any_direction": {"hops_in_a_repeat": 4, "repeat_A": 2.72, "highest_hop": 1, "migration_barrier_eV": {"r²SCAN": 2.64, "PBEsol": 2.63, "RPBE": 2.5}}}, {"defect": "F as an interstitial", "searched": {"PET-MAD": {"starts": 23, "forms": 2, "paths": 10}, "r²SCAN": {"forms": 1, "paths": 2, "further_tops_looked_at": 2}}, "forms": [{"form": "A", "F": {"neighbours_A": {"Ir": [2.01, 2.01, 2.01, 2.01]}, "next_atom_beyond_those_A": 3.17, "Voronoi_volume_A3": 11.3, "Bader_charge_e": -0.66}, "over_the_lowest_form_eV": {"r²SCAN": 0.0}}], "lowest_form_over_the_lowest_state_of_F_here_eV": {"r²SCAN": 2.28, "PBEsol": 2.54, "RPBE": 2.42}, "main_hops": [{"hop": 1, "between_forms": ["A", "A"], "atoms_that_move_A": [["F", 1.92]], "F_at_the_top": {"neighbours_A": {"Ir": [1.98, 2.0, 2.21, 2.22, 2.44, 2.45]}, "next_atom_beyond_those_A": 2.9, "Voronoi_volume_A3": 10.4, "Bader_charge_e": -0.69}, "top_over_its_two_ends_eV": {"r²SCAN": [1.59, 1.59]}, "top_over_the_lowest_form_eV": {"r²SCAN": 1.59}}], "lowest_route_in_any_direction": {"hops_in_a_repeat": 2, "repeat_A": 2.72, "highest_hop": 1, "migration_barrier_eV": {"r²SCAN": 1.59, "PBEsol": 1.3, "RPBE": 1.27}}}], "at_the_interface": [{"defect": "F on a site", "searched": {"PET-MAD": {"starts": 20, "forms": 5}, "r²SCAN": {"forms": 2}}, "forms": [{"form": "A", "F": {"height_A": -0.37, "neighbours_A": {"Al": [1.8]}, "next_atom_beyond_those_A": 2.23, "Voronoi_volume_A3": 14.2, "from_the_nearest_Ir_site_A": 1.14, "Bader_charge_e": -0.8}, "over_the_lowest_form_eV": {"r²SCAN": 0.0}}, {"form": "B", "F": {"height_A": -0.49, "neighbours_A": {"Ir": [2.08, 2.09]}, "next_atom_beyond_those_A": 2.38, "Voronoi_volume_A3": 14.4, "from_the_nearest_Ir_site_A": 1.04, "Bader_charge_e": -0.65}, "over_the_lowest_form_eV": {"r²SCAN": 0.09}}], "lowest_form_over_the_lowest_state_of_F_here_eV": {"r²SCAN": 0.27, "PBEsol": 0.17, "RPBE": 0.38}}, {"defect": "F in place of Ir, with one Ir vacancy", "searched": {"PET-MAD": {"starts": 82, "forms": 53, "paths": 398}, "r²SCAN": {"forms": 4, "paths": 5, "further_tops_looked_at": 6}}, "forms": [{"form": "A", "F": {"height_A": -0.6, "neighbours_A": {"Al": [1.75], "Ir": [2.14]}, "next_atom_beyond_those_A": 2.63, "Voronoi_volume_A3": 16.8, "from_the_nearest_Ir_site_A": 1.47, "Bader_charge_e": -0.82}, "emptiest_Ir_site_before_it_was_emptied": {"height_A": -1.02, "neighbours_A": {"O": [2.55], "Al": [2.61], "Ir": [2.66, 2.66, 2.67, 2.67, 2.7, 2.7, 2.72, 2.83, 2.83]}, "next_atom_beyond_those_A": 3.66, "Voronoi_volume_A3": 14.5}, "nearest_atom_to_that_site_now_A": 1.51, "F_to_that_A": 1.51, "over_the_lowest_form_eV": {"r²SCAN": 0.0}}, {"form": "B", "F": {"height_A": -0.41, "neighbours_A": {"Al": [1.85], "Ir": [2.09]}, "next_atom_beyond_those_A": 2.49, "Voronoi_volume_A3": 16.6, "from_the_nearest_Ir_site_A": 1.4, "Bader_charge_e": -0.77}, "emptiest_Ir_site_before_it_was_emptied": {"height_A": -1.02, "neighbours_A": {"O": [2.55], "Al": [2.61], "Ir": [2.66, 2.66, 2.67, 2.67, 2.7, 2.7, 2.72, 2.83, 2.83]}, "next_atom_beyond_those_A": 3.66, "Voronoi_volume_A3": 14.5}, "nearest_atom_to_that_site_now_A": 1.72, "F_to_that_A": 1.72, "over_the_lowest_form_eV": {"r²SCAN": 0.17}}, {"form": "C", "F": {"height_A": -0.45, "neighbours_A": {"Al": [1.8]}, "next_atom_beyond_those_A": 2.22, "Voronoi_volume_A3": 14.1, "from_the_nearest_Ir_site_A": 0.92, "Bader_charge_e": -0.81}, "emptiest_Ir_site_before_it_was_emptied": {"height_A": -1.02, "neighbours_A": {"O": [2.55], "Al": [2.61], "Ir": [2.66, 2.66, 2.67, 2.67, 2.7, 2.7, 2.72, 2.83, 2.83]}, "next_atom_beyond_those_A": 3.66, "Voronoi_volume_A3": 14.5}, "nearest_atom_to_that_site_now_A": 2.44, "F_to_that_A": 4.03, "over_the_lowest_form_eV": {"r²SCAN": 1.14}}, {"form": "D", "F": {"height_A": -0.41, "neighbours_A": {"Al": [1.8]}, "next_atom_beyond_those_A": 2.24, "Voronoi_volume_A3": 14.2, "from_the_nearest_Ir_site_A": 1.15, "Bader_charge_e": -0.8}, "emptiest_Ir_site_before_it_was_emptied": {"height_A": -1.02, "neighbours_A": {"O": [2.55], "Al": [2.61], "Ir": [2.66, 2.66, 2.67, 2.67, 2.7, 2.7, 2.72, 2.83, 2.83]}, "next_atom_beyond_those_A": 3.66, "Voronoi_volume_A3": 14.5}, "nearest_atom_to_that_site_now_A": 2.45, "F_to_that_A": 4.24, "over_the_lowest_form_eV": {"r²SCAN": 1.34}}], "lowest_form_over_the_lowest_state_of_F_here_eV": {"r²SCAN": 0.0, "PBEsol": 0.0, "RPBE": 0.0}, "main_hops": [{"hop": 1, "between_forms": ["D", "A"], "atoms_that_move_A": [["Ir", 2.57], ["F", 1.79]], "F_at_the_top": {"height_A": -0.49, "neighbours_A": {"Al": [1.78], "Ir": [2.06]}, "next_atom_beyond_those_A": 2.46, "Voronoi_volume_A3": 15.0, "Bader_charge_e": -0.81}, "top_over_its_two_ends_eV": {"r²SCAN": [1.12, 2.45]}, "top_over_the_lowest_form_eV": {"r²SCAN": 2.45}}, {"hop": 2, "between_forms": ["C", "B"], "atoms_that_move_A": [["Ir", 2.61]], "Ir_at_the_top": {"height_A": -1.08, "neighbours_A": {"Ir": [2.44, 2.48, 2.51, 2.72, 2.78], "F": [2.61], "Al": [2.75], "O": [2.91, 2.97]}, "next_atom_beyond_those_A": 3.39, "Voronoi_volume_A3": 16.5, "Bader_charge_e": 0.01}, "top_over_its_two_ends_eV": {"r²SCAN": [1.43, 2.41]}, "top_over_the_lowest_form_eV": {"r²SCAN": 2.57}}], "lowest_route_along_[-101]": {"hops_in_a_repeat": 7, "repeat_A": {"[-101]": 4.08, "[1-21]": 2.35}, "highest_hop": 2, "migration_barrier_eV": {"r²SCAN": 2.57, "PBEsol": 2.54, "RPBE": 2.45}}, "lowest_route_along_[1-21]": {"hops_in_a_repeat": 7, "repeat_A": {"[-101]": 4.08, "[1-21]": 2.35}, "highest_hop": 2, "migration_barrier_eV": {"r²SCAN": 2.57, "PBEsol": 2.54, "RPBE": 2.45}}}, {"defect": "F as an interstitial", "searched": {"PET-MAD": {"starts": 70, "forms": 8, "paths": 26}, "r²SCAN": {"forms": 3, "paths": 2, "further_tops_looked_at": 3}}, "forms": [{"form": "A", "F": {"height_A": 0.16, "neighbours_A": {"Al": [1.87], "Ir": [2.14, 2.15, 2.24], "O": [2.25, 2.29, 2.3]}, "next_atom_beyond_those_A": 2.8, "Voronoi_volume_A3": 10.3, "Bader_charge_e": -0.75}, "over_the_lowest_form_eV": {"r²SCAN": 0.0}}], "lowest_form_over_the_lowest_state_of_F_here_eV": {"r²SCAN": 1.04, "PBEsol": 0.9, "RPBE": 1.26}, "main_hops": [{"hop": 1, "between_forms": ["A", "A"], "atoms_that_move_A": [["F", 2.55]], "F_at_the_top": {"height_A": 0.23, "neighbours_A": {"Ir": [2.13, 2.15, 2.16], "O": [2.25, 2.26, 2.26], "Al": [2.33]}, "next_atom_beyond_those_A": 2.79, "Voronoi_volume_A3": 10.6, "Bader_charge_e": -0.64}, "top_over_its_two_ends_eV": {"r²SCAN": [0.44, 0.44]}, "top_over_the_lowest_form_eV": {"r²SCAN": 0.44}}, {"hop": 2, "between_forms": ["A", "A"], "atoms_that_move_A": [["F", 2.76]], "F_at_the_top": {"height_A": 0.17, "neighbours_A": {"Ir": [2.09, 2.1, 2.19], "O": [2.23, 2.23, 2.27]}, "next_atom_beyond_those_A": 2.68, "Voronoi_volume_A3": 10.6, "Bader_charge_e": -0.6}, "top_over_its_two_ends_eV": {"r²SCAN": [0.68, 0.68]}, "top_over_the_lowest_form_eV": {"r²SCAN": 0.68}}], "lowest_route_along_[-101]": {"hops_in_a_repeat": 2, "repeat_A": {"[-101]": 4.08, "[1-21]": 2.35}, "highest_hop": 2, "migration_barrier_eV": {"r²SCAN": 0.68, "PBEsol": 0.52, "RPBE": 0.57}}, "lowest_route_along_[1-21]": {"hops_in_a_repeat": 2, "repeat_A": {"[-101]": 4.08, "[1-21]": 2.35}, "highest_hop": 2, "migration_barrier_eV": {"r²SCAN": 0.68, "PBEsol": 0.52, "RPBE": 0.57}}}], "result": {"in the perfect crystal": {"carried_in_r²SCAN_by": "F in place of Ir, with one Ir vacancy", "activation_energy_eV": {"r²SCAN": 2.94, "PBEsol": 3.27, "RPBE": 2.81}}, "along [-101]": {"carried_in_r²SCAN_by": "F as an interstitial", "activation_energy_eV": {"r²SCAN": 1.72, "PBEsol": 1.42, "RPBE": 1.83}}, "along [1-21]": {"carried_in_r²SCAN_by": "F as an interstitial", "activation_energy_eV": {"r²SCAN": 1.72, "PBEsol": 1.42, "RPBE": 1.83}}, "segregation_energy_eV_negative_if_bound": {"r²SCAN": -2.47, "PBEsol": -2.28, "RPBE": -2.52}, "easiest_top_over_the_lowest_state_in_the_perfect_crystal_eV": {"r²SCAN": -0.75, "PBEsol": -0.86, "RPBE": -0.69}, "easiest_direction_less_the_perfect_crystal_eV": {"r²SCAN": -1.22, "PBEsol": -1.85, "RPBE": -0.97}, "agreement": "The methods agree on the sign. In r²SCAN, PBEsol and RPBE the activation energy is lower along the interface. They span 0.88 eV, or 48% of the largest.", "with_the_segregation_energy_counted": {"about": "That difference plus the segregation energy is the change in the activation energy of the flux of F, while it's dilute and in equilibrium with the perfect crystal. A strongly bound one soon fills its sites, and then gains less.", "easiest_direction_less_the_perfect_crystal_eV": {"r²SCAN": -3.69, "PBEsol": -4.13, "RPBE": -3.5}, "agreement": "The methods agree on the sign. In r²SCAN, PBEsol and RPBE that flux has a lower activation energy along the interface. They span 0.63 eV, or 15% of the largest."}, "log10_rates": {"about": "The common logarithm of (kT/h) exp(−E/kT), per second, with that activation energy as E. The prefactor is assumed, and entropies and correlation are left out, so it may be off by a few powers of ten.", "at_100_C": {"easiest direction": {"r²SCAN": -10.3, "PBEsol": -6.3, "RPBE": -11.8, "spread": 5.5}, "perfect crystal": {"r²SCAN": -26.8, "PBEsol": -31.3, "RPBE": -25.1, "spread": 6.2}}, "at_400_C": {"easiest direction": {"r²SCAN": 0.3, "PBEsol": 2.5, "RPBE": -0.6, "spread": 3.1}, "perfect crystal": {"r²SCAN": -8.9, "PBEsol": -11.3, "RPBE": -7.9, "spread": 3.4}}}}, "structures": {"of": "F as an interstitial, at the interface, relaxed in r²SCAN", "cell_A": [[8.1561, 4.7089, 0.0], [-8.1561, 4.7089, 0.0], [0.0, 0.0, 22.6307]], "interface_at_z_A": 11.32, "symbols": "Ir Ir Ir O O O Al Ir Ir Ir O O O Al Ir Ir Ir O O O Al Ir Ir Ir O O O Al Ir Ir Ir Ir Ir Ir Ir Ir Ir Ir Ir Ir Ir Ir Ir Al O O O Al Al O O O Al Al O O O Al Al Ir Ir Ir Ir Ir Ir Ir Ir Ir Ir Ir Ir Ir Ir Ir Al O O O Al Al O O O Al Al O O O Al Al Ir Ir Ir Ir Ir Ir Ir Ir Ir Ir Ir Ir Ir Ir Ir Al O O O Al Al O O O Al Al O O O Al Al Ir Ir Ir Ir Ir Ir Ir Ir Ir Ir Ir Ir Ir Ir Ir Al O O O Al Al O O O Al Al O O O Al Al F", "lowest_form_A": [[0.06, 3.17, 21.89], [2.72, 3.08, 21.89], [1.31, 0.82, 21.89], [1.31, 0.86, 19.34], [2.68, 3.06, 19.34], [0.09, 3.15, 19.34], [-1.36, 2.36, 19.86], [-4.02, 5.52, 21.89], [-1.36, 5.43, 21.89], [-2.77, 3.17, 21.89], [-2.77, 3.21, 19.34], [-1.4, 5.41, 19.34], [-3.99, 5.5, 19.34], [-5.44, 4.71, 19.86], [4.14, 5.52, 21.89], [6.8, 5.43, 21.89], [5.38, 3.17, 21.89], [5.38, 3.21, 19.34], [6.76, 5.41, 19.34], [4.17, 5.5, 19.34], [2.72, 4.71, 19.86], [0.06, 7.88, 21.89], [2.72, 7.78, 21.89], [1.31, 5.53, 21.89], [1.31, 5.57, 19.34], [2.68, 7.77, 19.34], [0.09, 7.86, 19.34], [-1.36, 7.06, 19.86], [1.36, 2.35, 1.46], [0.0, -0.01, 1.46], [-1.36, 2.35, 1.42], [-1.36, 3.91, 3.64], [-2.72, 1.56, 3.64], [0.0, 1.55, 3.63], [0.0, 3.11, 5.85], [-1.37, 0.78, 5.86], [1.37, 0.78, 5.86], [1.36, 2.34, 8.06], [0.0, -0.01, 8.05], [-1.35, 2.34, 8.07], [2.69, 1.53, 10.28], [1.41, 3.86, 10.27], [0.0, 1.56, 10.32], [-0.0, -0.06, 12.46], [1.42, 3.86, 12.81], [0.04, 1.64, 12.8], [2.64, 1.57, 12.84], [-1.36, 2.37, 13.73], [1.37, 2.37, 14.0], [-1.36, 0.94, 15.02], [-0.08, 3.1, 14.97], [-2.61, 3.1, 14.99], [0.0, 0.03, 15.87], [-1.35, 2.37, 16.33], [0.01, 1.47, 17.2], [2.81, 1.64, 17.2], [1.26, 3.97, 17.2], [1.36, 2.36, 18.17], [0.0, 0.0, 18.44], [-2.72, 4.7, 1.46], [-4.08, 2.35, 1.46], [-5.43, 4.7, 1.43], [-5.44, 6.27, 3.64], [-6.8, 3.91, 3.63], [-4.08, 3.91, 3.64], [-4.07, 5.48, 5.86], [-5.42, 3.13, 5.85], [-2.72, 3.12, 5.87], [-2.71, 4.69, 8.04], [-4.08, 2.33, 8.09], [-5.43, 4.69, 8.04], [-1.41, 3.87, 10.28], [-2.68, 6.24, 10.24], [-4.05, 3.93, 10.25], [-4.1, 2.38, 12.37], [-2.63, 6.22, 12.87], [-4.03, 4.02, 12.87], [-1.44, 3.92, 12.8], [-5.42, 4.73, 13.79], [-2.7, 4.72, 14.02], [-5.42, 3.26, 15.06], [-4.16, 5.45, 15.02], [-6.69, 5.48, 15.03], [-4.06, 2.36, 15.87], [-5.43, 4.71, 16.36], [-4.06, 3.82, 17.21], [-1.26, 3.98, 17.2], [-2.82, 6.33, 17.23], [-2.71, 4.71, 18.17], [-4.08, 2.36, 18.44], [5.43, 4.7, 1.46], [4.08, 2.35, 1.46], [2.72, 4.7, 1.42], [2.71, 6.27, 3.63], [1.36, 3.91, 3.63], [4.08, 3.91, 3.64], [4.07, 5.49, 5.85], [2.72, 3.12, 5.87], [5.42, 3.13, 5.85], [5.43, 4.69, 8.04], [4.08, 2.33, 8.09], [2.72, 4.69, 8.05], [6.66, 3.94, 10.12], [5.46, 6.24, 10.29], [4.06, 3.94, 10.26], [4.11, 2.36, 12.36], [5.48, 6.22, 12.83], [4.11, 4.02, 12.86], [6.69, 3.97, 13.04], [2.71, 4.72, 13.75], [5.43, 4.72, 14.07], [2.72, 3.25, 14.99], [3.99, 5.45, 15.01], [1.5, 5.44, 15.06], [4.07, 2.36, 15.87], [2.72, 4.72, 16.35], [4.08, 3.82, 17.21], [6.88, 4.0, 17.22], [5.34, 6.34, 17.2], [5.44, 4.72, 18.17], [4.08, 2.36, 18.44], [1.36, 7.06, 1.46], [0.0, 4.7, 1.46], [-1.36, 7.06, 1.43], [-1.36, 8.62, 3.63], [-2.71, 6.27, 3.63], [-0.0, 6.27, 3.63], [0.0, 7.84, 5.85], [-1.36, 5.47, 5.86], [1.36, 5.47, 5.86], [1.36, 7.05, 8.01], [0.0, 4.67, 8.07], [-1.36, 7.05, 8.0], [2.68, 6.24, 10.25], [1.49, 8.65, 10.13], [0.0, 6.11, 10.12], [0.01, 4.78, 12.36], [1.43, 8.59, 13.02], [0.05, 6.28, 13.15], [2.61, 6.28, 12.87], [-1.36, 7.08, 13.85], [1.36, 7.08, 14.12], [-1.41, 5.6, 15.08], [-0.09, 7.8, 15.12], [-2.64, 7.81, 15.06], [-0.0, 4.72, 15.85], [-1.36, 7.07, 16.39], [0.01, 6.17, 17.22], [2.82, 6.34, 17.21], [1.27, 8.7, 17.22], [1.36, 7.07, 18.17], [0.0, 4.71, 18.43], [-0.07, 7.77, 11.47]], "top_of_the_easiest_route_A": [[0.06, 3.17, 21.89], [2.72, 3.08, 21.89], [1.31, 0.82, 21.89], [1.31, 0.86, 19.34], [2.68, 3.06, 19.34], [0.09, 3.15, 19.34], [-1.36, 2.36, 19.86], [-4.02, 5.52, 21.89], [-1.36, 5.43, 21.89], [-2.77, 3.17, 21.89], [-2.77, 3.21, 19.34], [-1.4, 5.41, 19.34], [-3.99, 5.5, 19.34], [-5.44, 4.71, 19.86], [4.14, 5.52, 21.89], [6.8, 5.43, 21.89], [5.38, 3.17, 21.89], [5.38, 3.21, 19.34], [6.76, 5.41, 19.34], [4.17, 5.5, 19.34], [2.72, 4.71, 19.86], [0.06, 7.88, 21.89], [2.72, 7.78, 21.89], [1.31, 5.53, 21.89], [1.31, 5.57, 19.34], [2.68, 7.77, 19.34], [0.09, 7.86, 19.34], [-1.36, 7.06, 19.86], [1.36, 2.36, 1.46], [0.0, 0.0, 1.46], [-1.36, 2.36, 1.42], [-1.35, 3.93, 3.63], [-2.72, 1.58, 3.63], [0.0, 1.57, 3.63], [-0.0, 3.14, 5.86], [-1.36, 0.8, 5.86], [1.36, 0.8, 5.87], [1.36, 2.37, 8.05], [-0.0, 0.02, 8.06], [-1.36, 2.36, 8.07], [2.7, 1.56, 10.26], [1.41, 3.91, 10.26], [-0.0, 1.63, 10.29], [0.04, -0.02, 12.37], [1.42, 3.88, 12.83], [0.04, 1.66, 12.8], [2.63, 1.55, 12.85], [-1.36, 2.36, 13.72], [1.36, 2.36, 14.01], [-1.35, 0.9, 14.98], [-0.1, 3.09, 14.97], [-2.62, 3.08, 14.98], [0.0, 0.02, 15.86], [-1.36, 2.36, 16.32], [-0.0, 1.47, 17.2], [2.82, 1.63, 17.21], [1.26, 3.96, 17.22], [1.36, 2.35, 18.17], [-0.0, 0.0, 18.44], [-2.72, 4.71, 1.46], [-4.08, 2.36, 1.46], [-5.44, 4.71, 1.43], [-5.43, 6.28, 3.63], [-6.8, 3.93, 3.64], [-4.08, 3.93, 3.63], [-4.07, 5.5, 5.86], [-5.42, 3.15, 5.85], [-2.71, 3.14, 5.86], [-2.72, 4.71, 8.05], [-4.05, 2.36, 8.06], [-5.43, 4.72, 8.03], [-1.4, 3.9, 10.28], [-2.69, 6.28, 10.26], [-4.08, 3.97, 10.26], [-4.12, 2.33, 12.37], [-2.66, 6.21, 12.86], [-4.06, 4.01, 12.84], [-1.46, 3.91, 12.8], [-5.44, 4.71, 13.8], [-2.72, 4.71, 14.02], [-5.43, 3.28, 15.1], [-4.16, 5.44, 15.0], [-6.69, 5.49, 15.05], [-4.07, 2.34, 15.86], [-5.43, 4.71, 16.37], [-4.06, 3.82, 17.21], [-1.27, 3.97, 17.2], [-2.82, 6.33, 17.21], [-2.72, 4.71, 18.17], [-4.08, 2.36, 18.44], [5.44, 4.71, 1.46], [4.08, 2.36, 1.46], [2.72, 4.71, 1.43], [2.72, 6.28, 3.64], [1.36, 3.93, 3.63], [4.08, 3.93, 3.63], [4.09, 5.5, 5.87], [2.73, 3.14, 5.86], [5.43, 3.14, 5.86], [5.45, 4.71, 8.05], [4.08, 2.36, 8.09], [2.73, 4.7, 8.03], [6.77, 3.9, 10.26], [5.49, 6.26, 10.28], [4.08, 3.95, 10.26], [4.08, 2.36, 12.37], [5.5, 6.2, 12.8], [4.11, 4.01, 12.86], [6.72, 3.9, 12.84], [2.72, 4.7, 13.81], [5.44, 4.71, 14.02], [2.71, 3.24, 15.0], [4.03, 5.39, 15.07], [1.48, 5.42, 15.11], [4.08, 2.35, 15.86], [2.72, 4.71, 16.37], [4.08, 3.81, 17.21], [6.88, 4.0, 17.22], [5.35, 6.33, 17.2], [5.44, 4.71, 18.17], [4.08, 2.36, 18.44], [1.36, 7.07, 1.46], [0.0, 4.71, 1.46], [-1.36, 7.07, 1.43], [-1.36, 8.64, 3.63], [-2.72, 6.28, 3.63], [0.0, 6.28, 3.64], [-0.01, 7.86, 5.85], [-1.36, 5.49, 5.86], [1.36, 5.48, 5.85], [1.36, 7.07, 7.97], [-0.01, 4.7, 8.06], [-1.37, 7.07, 8.03], [2.78, 6.26, 10.12], [1.37, 8.7, 10.14], [-0.06, 6.26, 10.12], [-0.0, 4.76, 12.37], [1.35, 8.59, 13.09], [0.03, 6.28, 13.13], [2.71, 6.31, 13.14], [-1.37, 7.06, 13.81], [1.36, 7.06, 14.16], [-1.42, 5.59, 15.07], [-0.12, 7.79, 15.1], [-2.63, 7.81, 15.01], [-0.02, 4.71, 15.86], [-1.36, 7.07, 16.37], [0.0, 6.17, 17.22], [2.82, 6.34, 17.22], [1.26, 8.69, 17.22], [1.36, 7.06, 18.18], [0.0, 4.71, 18.44], [1.37, 6.98, 11.49]]}, "run_times": ["search for forms and paths on the learned potential PET-MAD, 24 runs (107 to 153 atoms): 1 to 2,622 s each on 8 vCPUs (AMD EPYC, AMD EPYC 9755, Intel Xeon).", "search for forms and paths on the learned potential PET-MAD, 3 runs (151 to 153 atoms): 25 to 5,542 s each on 16 vCPUs (AMD EPYC, AMD EPYC 9755, Intel Xeon).", "force constants on the learned potential PET-MAD, from which DFT's optimiser starts, 10 runs (151 to 153 atoms): 40 to 186 s each on 8 vCPUs (AMD EPYC, AMD EPYC 9755, Intel Xeon).", "r²SCAN relaxations of forms, paths and saddles in the DFT code, 14 runs (151 to 153 atoms): 12 to 207 s each on one H100.", "r²SCAN single point, with a search for lower electronic states, in the DFT code, 15 runs (107 to 153 atoms): 45 to 64 s each on one H100.", "PBEsol stresses of the perfect crystal, for its lattice, in the DFT code (1 atoms): 5 s on 16 vCPUs (AMD EPYC).", "PBEsol single point, with a search for lower electronic states, in the DFT code, 10 runs (107 to 153 atoms): 24 to 50 s each on one H100.", "RPBE stresses of the perfect crystal, for its lattice, in the DFT code (1 atoms): 5 s on 16 vCPUs (AMD EPYC).", "RPBE single point, with a search for lower electronic states, in the DFT code, 10 runs (107 to 153 atoms): 26 to 39 s each on one H100.", "r²SCAN single point, with a search for lower electronic states, in the DFT code, 2 runs (108 to 152 atoms): 49 to 50 s each on one H200.", "PBEsol single point, with a search for lower electronic states, in the DFT code, 2 runs (108 to 152 atoms): 22 to 23 s each on one H200.", "RPBE single point, with a search for lower electronic states, in the DFT code, 2 runs (108 to 152 atoms): 22 to 24 s each on one H200.", "r²SCAN relaxations of forms, paths and saddles in the DFT code, 9 runs (107 to 109 atoms): 158 to 3,020 s each on 8 vCPUs (AMD EPYC 9755, Intel Xeon).", "r²SCAN single point, with a search for lower electronic states, in the DFT code (108 atoms): 1,274 s on 16 vCPUs (Intel Xeon).", "PBEsol single point, with a search for lower electronic states, in the DFT code (108 atoms): 143 s on 16 vCPUs (Intel Xeon).", "RPBE single point, with a search for lower electronic states, in the DFT code (108 atoms): 128 s on 16 vCPUs (AMD EPYC)."]}